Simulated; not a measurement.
{"formula": "Sr3InAs3", "space_group": "Pnma", "property": "relaxed structure and formation energy", "method": {"name": "r²SCAN+rVV10", "program": "dft"}, "notes": ["A learned potential took the relaxation's first steps, and DFT finished it. No distortion of lower symmetry was looked for, except any that an order of spins or orbitals brings, so the crystal may be unstable against one.", "The hull is built from a list of measured and predicted phases of these elements, in the same method. Most of those were relaxed by a learned potential and then loosely by DFT, which in a few left the potential's cell as it was.", "A label such as Sr1 counts that element's sites, in the structure's order.", "The formation energy is relative to fcc Sr (ferromagnetic in r²SCAN+rVV10, unlike the real metal; the moments lower that metal by about 8 meV per Sr atom), fcc In and grey As."], "caution": "Some of these results are doubtful; see the notes after them.", "structure": {"cell": {"a": 13.039, "b": 4.442, "c": 14.126}, "sites": [["Sr", "4c", 0.0689, 0.25, 0.1069], ["Sr", "4c", 0.2733, 0.25, 0.2901], ["Sr", "4c", 0.3536, 0.25, 0.0014], ["In", "4c", 0.0562, 0.25, 0.7014], ["As", "4c", 0.0462, 0.25, 0.3562], ["As", "4c", 0.1008, 0.25, 0.8873], ["As", "4c", 0.2468, 0.25, 0.6253]], "relaxed_in": "r²SCAN+rVV10", "before_relaxation": {"source": "a calculated one from the Alexandria database", "space_group": "Pnma", "cell": {"a": 13.202, "b": 4.479, "c": 14.313}, "sites": [["Sr", "4c", 0.0687, 0.25, 0.1068], ["Sr", "4c", 0.2741, 0.25, 0.2908], ["Sr", "4c", 0.355, 0.25, 0.004], ["In", "4c", 0.0551, 0.25, 0.7015], ["As", "4c", 0.0479, 0.25, 0.3569], ["As", "4c", 0.0999, 0.25, 0.8874], ["As", "4c", 0.2465, 0.25, 0.6258]]}}, "values": {"formation_energy_eV_per_atom": -1.219, "energy_above_hull_meV_per_atom": 0, "cohesive_energy_eV_per_atom": 3.74, "band_gap_eV": 0.88, "gap_is_direct": true, "least_direct_gap_eV": 0.88, "density_g_per_cm3": 4.89, "volume_Å3_per_atom": 29.22, "magnetic_order": "none", "dimensions_of_bonding": 3, "is_polar": false, "nearest_neighbours_Å": {"In–As": 2.69, "Sr–As": 3.08}, "neighbours": {"Sr1": "6 As at 3.13 to 3.53 Å [SrAs₆ octahedron, uneven bonds, angles 85 to 97°]", "Sr2": "5 As (2 at 3.08, 1 at 3.11 and 2 at 3.23 Å) and 2 In at 3.38 Å", "Sr3": "6 As at 3.12 to 3.67 Å [SrAs₆ octahedron, uneven bonds, angles 82 to 95°]", "In": "4 As (1 at 2.69, 1 at 2.71 and 2 at 2.72 Å) and 2 Sr at 3.38 Å [InAs₄ tetrahedron, angles 101 to 113°]", "As1": "2 In at 2.72 Å (110° apart) and 5 Sr at 3.11 to 3.53 Å", "As2": "1 In at 2.69 Å and 6 Sr (5 at 3.08 to 3.14 and 1 at 3.67 Å)", "As3": "1 In at 2.71 Å and 6 Sr (2 at 3.12, 2 at 3.23 and 2 at 3.28 Å)"}, "shortest_distances_of_other_pairs_Å": {"Sr–Sr": 3.71}, "lowest_mixture_of_other_formulas": [{"formula": "Sr11InAs9", "space_group": "Iba2", "share_of_atoms": 0.5, "formation_energy_eV_per_atom": -1.333, "structure_is_by_analogy": true}, {"formula": "Sr3In2As4", "space_group": "Pnnm", "share_of_atoms": 0.482, "formation_energy_eV_per_atom": -1.067, "structure_is_by_analogy": true}, {"formula": "SrIn2", "space_group": "P6_3/mmc", "share_of_atoms": 0.018, "formation_energy_eV_per_atom": -0.626, "structure_is_from": "the Materials Project"}], "energy_above_that_mixture_meV_per_atom": -27}, "notes_on_the_results": {"notes": ["Through its 6 As, Sr1 shares faces with 2 Sr, edges with 5 Sr and 2 In, and corners with 13 Sr (Sr–As–Sr 121 to 154°) and 3 In. Through its 5 As, Sr2 shares a face with 1 Sr, edges with 6 Sr and 2 In, and corners with 9 Sr (Sr–As–Sr 121 to 159°) and 2 In. Through its 6 As, Sr3 shares a face with 1 Sr, edges with 7 Sr and 3 In, and corners with 10 Sr (Sr–As–Sr 126 to 159°) and 3 In. Through its 4 As, In shares edges with 7 Sr, and corners with 8 Sr and 2 In (In–As–In 110°).", "Learned potentials relaxed some other structures of this formula and put them higher, and DFT didn't calculate them, so one may still be lower. The nearest is in space group Cmce, and is estimated to lie about 45 meV per atom higher.", "The relaxed crystal is itself among the listed phases, one built by analogy with a form of Sr₃InP₃.", "No moments survive from a start with parallel spins.", "The band gap is direct, at Γ.", "At its size, the gap in r²SCAN+rVV10 is typically 20 to 40% too narrow, by our tests, and can be under half the real one."], "on_the_method": {"known_error": "On compounds with a large volume per atom in our tests, it missed measured formation enthalpies by 0.06 eV per atom and volumes by 1.7% on average. Its competing phases and elements may have used any of our builds. Put on one zero, their energies agreed within 0.13 meV per atom in nine of ten, but about one magnetic run in fifty ended in another state."}}, "run_times": {"relaxation_and_ground_state": ["The learned potential PET-MAD, first guess at the structure, which DFT may not use (28 atoms): 14 s on 4 vCPUs (AMD EPYC).", "r²SCAN+rVV10 single point, 2 runs (28 atoms): 17 s (12 k-points, spin-polarised) and 21 s (48 k-points) on 16 vCPUs (AMD EPYC).", "r²SCAN+rVV10 relaxation (28 atoms, 24 k-points, 6 steps): 25 s on 16 vCPUs (AMD EPYC).", "r²SCAN+rVV10 single point with band energies, 2 runs (28 atoms, 32 k-points): 21 s (bands at 4 k-points) and 44 s (bands at 66 k-points) on 16 vCPUs (AMD EPYC).", "Together these used 35 vCPU-minutes."]}}